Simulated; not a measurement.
{"formula": "RbAl(SeO4)2", "space_group": "P-3m1", "property": "phonon spectrum", "method": {"name": "harmonic phonons by finite displacements in r²SCAN", "program": "Our DFT code for the forces and phonopy 4.13 for the interpolation, with our own scripts for the force constants and sums", "known_error": "In our tests of r²SCAN, 11 of 136 crystals with a measured structure had an imaginary mode, and in 7 crystals whose lowest mode was at 20i to 73i cm⁻¹, VASP's lay within 9 cm⁻¹ of it."}, "notes": ["The force constants are from frozen waves at 4 distinct wavevectors, on a superlattice that is at least 10 Å across.", "The LO–TO splitting is from Born charges and ε∞ found by perturbation theory in our DFT code with r²SCAN.", "The optical frequencies at Γ are without the shift of the longitudinal modes.", "The zone's boundary is listed only where a wave doubles the cell.", "The dispersion's lines are in the reciprocal axes of the conventional cell, and run from Γ up to the wave that doubles the primitive cell. A point with * is interpolated, which is least sure for the lowest branches, and can make a real mode imaginary. At ζ = 0 the longitudinal modes have their shift for that direction.", "A negative frequency is an imaginary one.", "The remaining notes are on the crystal's structure and ground state.", "The gap in r²SCAN is typically 20 to 30% too narrow, by our tests."], "caution": "Some of these results are doubtful; see the notes after them.", "structure": {"cell": {"a": 5.254, "c": 7.998}, "sites": [["Rb", "1a", 0, 0, 0], ["Al", "1b", 0, 0, 0.5], ["Se", "2d", "1/3", "2/3", 0.2901], ["O", "2d", "1/3", "2/3", 0.0888], ["O", "6i", 0.1629, 0.8371, 0.3555]], "relaxed_in": "r²SCAN", "starting_structure": "a calculated one from the Materials Cloud three-dimensional crystals database, as copied in the data set Massive Atomic Diversity"}, "values": {"has_imaginary_modes": true, "most_imaginary_frequency_cm-1": -150, "most_imaginary_at": "Γ", "highest_frequency_cm-1": 1061, "optical_frequencies_at_gamma_cm-1": [-150, -92, -92, 71, 71, 75, 86, 153, 153, 172, 172, 191, 280, 280, 298, 298, 343, 343, 354, 400, 400, 413, 455, 472, 472, 886, 886, 927, 927, 940, 954, 982, 1033], "highest_longitudinal_frequency_at_gamma_cm-1": 1038, "frequencies_at_zone_boundary_cm-1": {"A": [-150, -95, -95, 40, 42, 42, 59, 59, 75, 90, 142, 142, 179, 179, 193, 280, 280, 301, 301, 343, 343, 372, 399, 399, 412, 472, 472, 508, 886, 886, 927, 927, 953, 955, 1033, 1038], "M": [-116, 30, 40, 71, 73, 74, 125, 127, 130, 138, 177, 185, 191, 224, 228, 243, 287, 293, 299, 310, 314, 364, 380, 402, 434, 447, 469, 488, 890, 933, 942, 949, 950, 955, 981, 1061], "L": [-115, 41, 46, 63, 73, 77, 122, 129, 138, 138, 171, 185, 186, 225, 227, 243, 286, 293, 300, 313, 317, 361, 378, 402, 427, 444, 469, 495, 890, 933, 943, 946, 956, 959, 973, 1058]}, "dispersion_cm-1": {"(ζ, 0, 0)": {"ζ = 0": [-150, -92, -92, 0, 0, 0, 71, 75, 76, 86, 153, 153, 172, 172, 191, 280, 285, 298, 343, 343, 354, 400, 400, 404, 413, 455, 472, 478, 886, 886, 927, 940, 954, 982, 1023, 1033], "ζ = 1/4*": [-125, -55, 22, 46, 61, 71, 77, 82, 117, 127, 158, 164, 183, 184, 195, 266, 290, 301, 320, 329, 347, 364, 395, 398, 415, 468, 471, 482, 888, 914, 930, 941, 952, 975, 993, 1054], "ζ = 1/2": [-116, 30, 40, 71, 73, 74, 125, 127, 130, 138, 177, 185, 191, 224, 228, 243, 287, 293, 299, 310, 314, 364, 380, 402, 434, 447, 469, 488, 890, 933, 942, 949, 950, 955, 981, 1061]}, "(ζ, ζ, 0)": {"ζ = 0": [-150, -92, -92, 0, 0, 0, 71, 75, 76, 86, 153, 153, 172, 172, 191, 280, 285, 298, 343, 343, 354, 400, 400, 404, 413, 455, 472, 478, 886, 886, 927, 940, 954, 982, 1023, 1033], "ζ = 1/3*": [-22, 63, 63, 71, 71, 72, 127, 131, 131, 163, 163, 181, 197, 207, 207, 258, 288, 288, 309, 320, 344, 344, 372, 372, 420, 471, 471, 479, 916, 916, 945, 945, 956, 964, 964, 1061], "ζ = 1/2": [-116, 30, 40, 71, 73, 74, 125, 127, 130, 138, 177, 185, 191, 224, 228, 243, 287, 293, 299, 310, 314, 364, 380, 402, 434, 447, 469, 488, 890, 933, 942, 949, 950, 955, 981, 1061]}, "(0, 0, ζ)": {"ζ = 0": [-150, -92, -92, 0, 0, 0, 71, 71, 75, 103, 153, 153, 172, 172, 191, 280, 280, 298, 298, 343, 343, 372, 400, 400, 413, 472, 472, 507, 886, 886, 927, 927, 954, 954, 1033, 1038], "ζ = 1/4*": [-150, -93, -93, 26, 26, 26, 67, 67, 75, 97, 147, 147, 176, 176, 192, 280, 280, 299, 299, 343, 343, 372, 400, 400, 413, 472, 472, 507, 886, 886, 927, 927, 953, 955, 1033, 1038], "ζ = 1/2": [-150, -95, -95, 40, 42, 42, 59, 59, 75, 90, 142, 142, 179, 179, 193, 280, 280, 301, 301, 343, 343, 372, 399, 399, 412, 472, 472, 508, 886, 886, 927, 927, 953, 955, 1033, 1038]}}, "density_of_states": {"bin_width_cm-1": 100, "percent_of_modes": [15, 19, 11, 17, 11, 0, 0, 0, 3, 16, 3], "percent_imaginary": 4.6}, "mean_frequency_cm-1": null, "zero_point_energy_meV_per_atom": null, "vibrational_entropy_J_per_K_mol_atoms": null, "isochoric_heat_capacity_J_per_K_mol_atoms": null}, "ground_state": {"method": "r²SCAN", "program": "our DFT code", "energy_above_hull_meV_per_atom": 62, "magnetic_order": "none"}, "notes_on_the_results": {"notes": ["There are imaginary modes at 4 of the 4 wavevectors that were calculated. The lowest calculated mode is 150i cm⁻¹ at Γ. It has 100% of its kinetic energy on O, and moves the atoms mostly perpendicular to c. O moves furthest. So the crystal would distort at 0 K, unless zero-point motion prevents it. Heat can make such a structure stable, which harmonic phonons can't show.", "The sums over the modes don't count as values, since they need every mode to be real. With every imaginary mode, which is 4.6% of all, taken as a real one of the same size, the sums over the zone give a mean frequency of 395 cm⁻¹, a zero-point energy of 73.5 meV per atom, and at 298 K an entropy of 23.3 and a heat capacity of 18.2 J/(K·mol of atoms). The lowest gap in the spectrum runs from 228 to 243 cm⁻¹.", "The remaining notes are on the crystal's structure and ground state.", "The crystal lies 62 meV per atom above another structure of this formula, one from Alexandria in space group P-3."]}, "run_times": {"this_property": ["Our DFT code, r²SCAN single point, 13 runs (12 atoms, 72 k-points): 11 to 24 s each on 4 vCPUs (AMD EPYC), summing to 4.2 min.", "Our DFT code, r²SCAN single point, 29 runs (24 atoms, 36 k-points): 12 to 27 s each on 16 vCPUs (Intel Xeon), summing to 8.4 min.", "Our DFT code, r²SCAN DFPT permittivity and Born charges with their ground state (12 atoms, 75 k-points, further k-points of its own for the field's response): 14 s on 16 vCPUs (Intel Xeon).", "phonopy, phonon spectrum and thermal properties from given force constants (12 atoms): 7 s on 4 vCPUs (Intel Xeon).", "phonopy, phonon density of states from given force constants (12 atoms): 3 s on 4 vCPUs (Intel Xeon).", "phonopy, phonon dispersion from given force constants (12 atoms): 1 s on 4 vCPUs (Intel Xeon).", "Together these used 2.6 vCPU-hours."]}}